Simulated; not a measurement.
{"subject": "Segregation of F to the coincidence interface of Mo(110) with Si-terminated 3C-SiC(111)", "series": ["Guests at the coincidence interface of Mo(110) with Si-terminated 3C-SiC(111), in which the guest changes", "F at the interfaces of Mo (bcc), in which the other material or the faces that meet changes"], "method": "Plane-wave PAW r²SCAN, at a cutoff of 570 eV, with no spin–orbit coupling, zero-point energy or entropy. The periodic cell has 150 sites and one guest for every 0.84 nm² of the interface, 8.2 Å from its images. Its size is fixed, and its second interface, whose atoms are held, is 13.0 Å away across the Mo. The learned potential PET-MAD proposed forms at the interface from 82 starts. r²SCAN relaxed 7 of those forms, mostly the likeliest to be lowest. The perfect crystal, in a cell of 128 sites, was searched likewise. The starts had the guest both on sites and in holes, and an atom that it replaces goes to the perfect crystal. A guest beside a vacancy wasn't tried, and a large one may lie lower there. Nor was it tried on the sites of the SiC or inside that, where it may lie lower. Relaxations ran to 0.015 eV/Å, looser than the program's default, on 5 k-points with a Gaussian smearing of 0.25 eV. Each energy is a single point on 30 k-points, at a smearing of 0.15 eV, with a search for lower electronic states, extrapolated to no smearing. In those the program solves a few k-points and interpolates to the rest, which isn't its default, and the search's trials take a coarser mesh. The other cells' meshes are about as dense. The other methods are such single points on r²SCAN's lowest structures, scaled to their own volume of Mo: PBEsol (510 eV, lengths × 0.9932) and RPBE (510 eV, lengths × 1.008). Neighbours are an element's atoms up to 1.25 times as far as its nearest. A segregation energy is a form's energy less that of the guest's lowest form in the perfect crystal, so a negative one means that the interface binds it. Whether the guest would dissolve or precipitate isn't tested.", "known_errors": "In our tests on 6 cases at interfaces, twice the area moved the lowest segregation energy by 0.04 eV on average (8% of the mean size, and at most 0.11 eV), and the change in the work of separation by 0.07 eV on average (8% of the mean size, and at most 0.18 eV). Harder searches on other potentials found a form over 0.05 eV lower, in the bulk or at the interface, in none of 20 random cases, and on the faces in 4 of 20. None of those tests had a compound wire or SiO2. ", "lab_check": "Too few measurements could be compared to pass or fail our segregation energies at interfaces. Against the only one, a loosely measured enthalpy at Al's interface with Al₂O₃, r²SCAN bound the guest too weakly, by 57% of the measured size.", "clean_interface": {"method": "r²SCAN", "surface_cells_of_wire_and_partner": [6, 5], "angle_between_their_shortest_lattice_vectors_deg": 19.5, "wire_strain_percent": 0, "partner_principal_strains_percent": [2.3, 0.2], "wire_thickness_A": 13.0, "partner_thickness_A": 10.2, "wire_atoms_in_a_full_layer": 12, "wire_atoms_added_at_the_interface": -2, "wires_outer_layers": [{"atoms": 10, "spacing_from_the_partners_first_layer_A": 1.9}], "pairs_across_the_interface": {"Mo-C": {"shortest_A": 2.52, "within_2.76_A": {"pairs_per_nm2": 11.9, "mean_A": 2.53}}, "Mo-Si": {"shortest_A": 2.52, "within_3.18_A": {"pairs_per_nm2": 35.6, "mean_A": 2.62}}}, "work_of_separation_J_m2": 4.15, "parted_face": "The faces keep the interface's own arrangement or number of atoms, so they aren't both perfect.", "work_of_adhesion_against_a_perfect_face_J_m2": 3.71, "work_of_parting_one_layer_within_the_wire_J_m2": 5.89, "found_by": "learned potentials' searches over translations and the number of the wire's atoms, with the lowest forms relaxed in r²SCAN. The orientation and termination were chosen, and the interface was kept sharp."}, "in_the_perfect_crystal": [{"form": "in place of Mo", "r²SCAN": {"site_without_the_guest": {"neighbours": "14 Mo at a mean 2.91 Å", "Voronoi_volume_A3": 15.6}, "guest_off_that_site_A": 1.08, "guest_to_neighbours_A": {"Mo": [2.16, 2.32, 2.32, 2.33, 2.33]}, "guest_Voronoi_volume_A3": 14.8, "largest_move_of_the_host_A": 0.09, "guest_Bader_charge_e": -0.79}}, {"form": "interstitial", "r²SCAN": {"nearest_site_of_the_clean_cell_A": 1.76, "guest_to_neighbours_A": {"Mo": [2.03, 2.03, 2.03, 2.03]}, "guest_Voronoi_volume_A3": 11.0, "largest_move_of_the_host_A": 0.28, "guest_Bader_charge_e": -0.82, "above_the_lowest_eV": 0.34}}], "at_the_interface": [{"form": "interstitial, 0.5 Å from the plane", "such_places_per_nm2": 2.37, "r²SCAN": {"nearest_site_of_the_clean_cell_A": 1.4, "guest_to_neighbours_A": {"Si": [1.68]}, "guest_Voronoi_volume_A3": 14.4, "largest_move_of_the_host_A": 0.66, "guest_Bader_charge_e": -0.94, "segregation_energy_eV": -2.75}}, {"form": "interstitial, 0.4 Å from the plane", "such_places_per_nm2": 2.37, "r²SCAN": {"nearest_site_of_the_clean_cell_A": 1.39, "guest_to_neighbours_A": {"Si": [1.68]}, "guest_Voronoi_volume_A3": 14.2, "largest_move_of_the_host_A": 0.68, "guest_Bader_charge_e": -0.94, "segregation_energy_eV": -2.71}}, {"form": "interstitial, 0.7 Å from the plane", "such_places_per_nm2": 2.37, "r²SCAN": {"nearest_site_of_the_clean_cell_A": 1.77, "guest_to_neighbours_A": {"Mo": [2.19, 2.23, 2.26], "Si": [2.48, 2.52, 2.52], "C": [2.9, 2.91, 2.91]}, "guest_Voronoi_volume_A3": 12.8, "largest_move_of_the_host_A": 0.56, "guest_Bader_charge_e": -0.82, "segregation_energy_eV": -2.6}}, {"form": "interstitial, 0.8 Å from the plane", "such_places_per_nm2": 2.37, "r²SCAN": {"nearest_site_of_the_clean_cell_A": 1.76, "guest_to_neighbours_A": {"Mo": [2.17, 2.23, 2.23], "Si": [2.45, 2.58, 2.62], "C": [2.9, 2.93, 3.0]}, "guest_Voronoi_volume_A3": 12.9, "largest_move_of_the_host_A": 0.47, "guest_Bader_charge_e": -0.83, "segregation_energy_eV": -2.57}}, {"form": "in place of Mo, 1.7 Å from the plane", "such_places_per_nm2": 2.37, "r²SCAN": {"site_without_the_guest": {"neighbours": "5 Mo at a mean 2.85 Å, 3 Si at a mean 2.63 Å and 1 C at a mean 2.53 Å", "Voronoi_volume_A3": 16.7}, "guest_off_that_site_A": 0.9, "guest_to_neighbours_A": {"Mo": [2.1, 2.28, 2.31, 2.42]}, "guest_Voronoi_volume_A3": 15.9, "largest_move_of_the_host_A": 0.12, "guest_Bader_charge_e": -0.78, "segregation_energy_eV": -2.42}}, {"form": "interstitial, 0.8 Å from the plane", "such_places_per_nm2": 2.37, "r²SCAN": {"nearest_site_of_the_clean_cell_A": 1.5, "guest_to_neighbours_A": {"Mo": [2.21, 2.25, 2.26, 2.69], "Si": [2.56, 2.57, 2.6], "C": [2.96, 2.99, 3.0]}, "guest_Voronoi_volume_A3": 13.3, "largest_move_of_the_host_A": 0.73, "guest_Bader_charge_e": -0.82, "segregation_energy_eV": -2.34}}], "lowest_form": {"segregation_energy_eV": {"r²SCAN": -2.75, "PBEsol": -2.37, "RPBE": -2.45}, "agreement": "The methods agree on the sign. In r²SCAN, PBEsol and RPBE the interface binds the guest. They span 0.38 eV, or 14% of the largest."}, "cohesion": {"method": "The cell is parted between its two materials by 13 Å of vacuum, with a dipole correction, and relaxed. The change in the work of separation is the guest's energy on the faces less that in its lowest form at the interface (Rice and Wang's measure), so a positive one strengthens it and a negative one embrittles it. This is ideal brittle parting, with no plasticity, and it matters only as far as the guest gathers there. r²SCAN relaxed 3 of the potential's forms on the faces. The two materials stay joined at the cell's second interface.", "lab_check": "This sort missed its lab check, of the sign of a guest's effect on adhesion. With the guest in the lowest form that counted on either face, r²SCAN (in some cases r²SCAN+rVV10) had the right sign in 12 of 13 cases where it lowers a measured adhesion, and in 6 of 11 where it raises one (3 of 11 before we found values on oxides' faces unsound, and stopped counting them). With the guest kept on the wire's face those were 9 of 13 and 9 of 11. Most of the measurements are loose, and a bare face can be far more reactive than a real one.", "doubts": ["Some of these results are doubtful; see the notes after them."], "with_the_guest_on_the_face_of_the_wire": {"form": "added, 1.4 Å beyond the outermost plane of the face of Mo", "r²SCAN": {"guest_to_neighbours_A": {"Mo": [2.08, 2.12]}, "largest_move_of_the_host_A": 0.11, "guest_Bader_charge_e": -0.73, "change_in_work_function_eV": 0.14, "segregation_energy_eV": -5.99}, "change_in_work_of_separation_eV_per_guest": {"r²SCAN": -3.24, "PBEsol": -3.55, "RPBE": -3.4}, "at_this_coverage": {"r²SCAN": {"J_m2": -0.62, "percent_of_the_clean_work": -14.9}}, "agreement": "The methods agree on the sign. In r²SCAN, PBEsol and RPBE it lowers the work of this parting, which isn't the easiest. They span 0.31 eV, or 9% of the largest."}, "with_the_guest_on_the_face_of_the_other_material": {"form": "added, 1.6 Å beyond the outermost plane of the face of SiC", "r²SCAN": {"guest_to_neighbours_A": {"Si": [1.6]}, "largest_move_of_the_host_A": 0.02, "guest_Bader_charge_e": -0.89, "change_in_work_function_eV": 0.17, "segregation_energy_eV": -6.75}, "change_in_work_of_separation_eV_per_guest": {"r²SCAN": -4.0, "PBEsol": -4.35, "RPBE": -4.22}, "at_this_coverage": {"r²SCAN": {"J_m2": -0.76, "percent_of_the_clean_work": -18.3}}, "agreement": "The methods agree on the sign. In r²SCAN, PBEsol and RPBE it lowers the work of separation of the interface. They span 0.35 eV, or 8% of the largest."}, "notes_on_the_results": {"doubts": ["In r²SCAN, PBEsol and RPBE, on the faces, the cell without the guest is magnetic, and the guest can change its moments."]}}, "structure": {"about": "The lowest form at the interface, relaxed in r²SCAN, in Å, from the guest outwards. The interface is normal to z.", "cell": [[-2.729, 7.718, 0.0], [-10.914, 0.0, 0.0], [0.109, -0.55, 23.147]], "atoms": "F 0.00 0.00 0.00; Si -0.02 0.00 1.68; Mo 1.13 1.96 -0.68; Mo 1.11 -2.03 -0.61; Mo -2.38 -0.03 -0.69; C 0.90 -1.56 2.05; C 0.91 1.54 2.08; C -1.83 -0.01 2.06; Mo -0.60 -1.59 -2.76; Mo 1.29 0.97 -2.87; Mo -1.45 1.04 -2.79; Si 0.02 3.09 1.42; Si 2.70 1.54 1.40; Si -0.02 -3.11 1.41; Si 2.72 -1.55 1.41; Mo -1.62 3.01 -0.48; Si -2.75 1.53 1.41; Si -2.75 -1.55 1.39; Mo -1.76 -3.04 -0.54; Mo 3.54 -0.09 -0.53; Mo 2.18 -1.54 -2.81; C -1.82 3.07 2.04; C -1.83 -3.09 2.03; C 3.63 0.00 2.03; Si 0.90 -1.55 3.96; Si 0.91 1.57 3.97; Si -1.85 0.01 3.96; Mo 0.23 3.60 -2.75; Mo -3.27 -1.61 -2.79; Mo 3.80 -3.01 -0.59; C -0.92 -1.53 4.55; C 1.82 0.00 4.54; Mo 3.80 3.04 -0.46; C -0.91 1.56 4.54; Mo -4.62 -1.57 -0.54; Mo 4.02 1.04 -2.72; Mo -4.68 1.63 -0.54; Mo 0.33 -0.32 -5.01; Mo -4.19 0.91 -2.82; Mo -2.50 3.61 -2.74; C 3.64 3.08 2.05; C 3.63 -3.09 2.06; C -4.55 -1.54 2.04; C -4.55 1.54 2.06; Si -1.83 -3.07 3.93; Si -1.83 3.09 3.93; Si 3.63 0.02 3.92; Mo 2.96 3.59 -2.73; Mo -0.58 2.26 -5.00; Mo -2.37 -0.32 -5.01; Si 5.43 0.01 1.39; C 1.81 -3.08 4.55; C 1.82 3.12 4.54; Mo 4.87 -1.57 -2.77; C -3.65 0.01 4.54; Mo 3.10 -0.31 -5.02; Mo 1.24 -2.87 -5.02; Mo 2.15 2.28 -5.01; Mo -1.48 -2.88 -4.97; Si 3.63 -3.07 3.94; Si 3.63 3.10 3.93; Si -4.56 -1.53 3.93; Si -4.56 1.55 3.94; Si 5.45 -3.09 1.44; Mo -3.31 2.27 -5.02; Si -5.45 3.08 1.45; C -3.65 -3.07 4.54; C -3.64 3.11 4.52; C 4.54 -1.52 4.54; C 4.54 1.56 4.53; Si 1.81 0.02 6.43; Si -0.92 -1.51 6.45; Si -0.92 1.57 6.44; Mo -5.20 3.53 -2.72; Mo 3.97 -2.87 -5.00; C 0.01 0.03 7.05; Mo -4.21 -2.88 -5.01; Mo -5.12 -0.32 -5.01; Si 1.80 -3.06 6.45; Si 1.82 3.12 6.43; Mo 1.27 0.96 -7.22; Si -3.65 0.02 6.43; Mo -0.56 -1.60 -7.22; Mo -1.47 0.98 -7.21; C 2.72 1.57 7.00; C -2.74 1.57 7.00; C -0.02 -3.04 7.06; C 0.01 3.12 7.03; Mo 2.17 -1.60 -7.22; C 2.72 -1.53 7.05; C -2.74 -1.52 7.06; Si -3.65 -3.05 6.44; Si -3.64 3.12 6.42; Si 4.53 -1.51 6.45; Si 4.54 1.57 6.43; Mo 0.35 3.55 -7.22; Mo -3.28 -1.61 -7.21; Mo -6.03 2.27 -5.00; Mo 3.99 0.98 -7.20; Mo -2.38 3.54 -7.20; Mo -4.18 0.96 -7.21; Mo 3.08 3.54 -7.20; Mo 4.91 -1.60 -7.23; C -5.45 0.03 7.05; Si -0.02 0.07 8.96; C 5.44 -3.04 7.06; C -5.45 3.12 7.02; Si 2.72 1.60 8.89; Mo 0.35 -0.32 -9.42; Si -2.74 1.60 8.89; Si -0.04 3.12 8.91; Si 0.00 -3.06 8.97; Si 2.73 -1.48 8.96; Si -2.73 -1.48 8.96; Mo -5.11 3.54 -7.22; C -1.83 0.07 9.45; Mo -0.53 2.25 -9.41; C 0.93 1.61 9.54; Mo -2.38 -0.34 -9.46; C 0.92 -1.49 9.65; Mo 2.17 2.23 -9.42; Mo 3.07 -0.34 -9.46; Mo -1.44 -2.91 -9.41; Mo 1.30 -2.89 -9.45; C -1.83 3.11 9.43; C 3.63 0.07 9.45; Mo -3.29 2.23 -9.42; C -1.85 -3.04 9.67; Si -5.48 0.07 8.96; C 3.63 3.11 9.43; Mo 4.02 -2.91 -9.41; C -4.53 1.61 9.54; Mo -5.10 -0.33 -9.42; Mo -4.16 -2.89 -9.45; C 3.61 -3.04 9.67; C -4.54 -1.49 9.65; Si -5.50 3.12 8.91; Si 5.45 -3.06 8.97; Mo -5.99 2.25 -9.41; Mo 1.30 0.40 11.46; Mo -1.41 0.39 11.57; Mo -0.40 -2.18 11.52; Mo 0.59 2.98 11.50; Mo 2.29 -2.19 11.57; Mo -2.18 2.97 11.57; Mo -3.16 -2.19 11.57; Mo -4.16 0.40 11.46; Mo 4.05 0.39 11.57; Mo 3.28 2.97 11.57; Mo 5.06 -2.18 11.52; Mo -4.87 2.98 11.50"}, "run_times": ["relaxations with the learned potential PET-MAD, which propose the guest's sites, 3 runs (128 to 150 atoms): 80 to 305 s each on 16 vCPUs (AMD EPYC).", "r²SCAN relaxation, 17 runs (128 to 151 atoms): 215 to 740 s each on 8 vCPUs (AMD EPYC, Intel Xeon).", "r²SCAN relaxation, in which at least one calculation stopped for want of memory: 594 s on 8 vCPUs (AMD EPYC).", "r²SCAN relaxation, 2 runs (129 to 150 atoms): 245 to 1,251 s each on 16 vCPUs (AMD EPYC, Intel Xeon).", "r²SCAN single point, with a search for lower electronic states, in the DFT code, 10 runs (128 to 151 atoms): 343 to 822 s each on 16 vCPUs (AMD EPYC, Intel Xeon).", "PBEsol stresses of the perfect crystal, for its lattice, in the DFT code (1 atoms): 5 s on 16 vCPUs (AMD EPYC).", "PBEsol single point, with a search for lower electronic states, in the DFT code, 7 runs (128 to 151 atoms): 21 to 69 s each on one H200.", "RPBE stresses of the perfect crystal, for its lattice, in the DFT code (1 atoms): 4 s on 16 vCPUs (AMD EPYC).", "RPBE single point, with a search for lower electronic states, in the DFT code, 7 runs (128 to 151 atoms): 18 to 89 s each on one H200.", "r²SCAN relaxation, 7 runs (150 to 151 atoms): 20 to 32 s each on one H200.", "r²SCAN single point, with a search for lower electronic states, in the DFT code, 6 runs (150 to 151 atoms): 86 to 116 s each on one H200."]}